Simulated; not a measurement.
{"formula": "Ti2Fe2RhIrAl2", "space_group": "P-4m2", "property": "surface energy and band edges", "of": {"face": "(1 0 1)", "terminations": ["2 Ti, with RhIr at 0.86 Å beneath it as cut", "2 Fe, with 2 Al at 0.86 Å beneath it as cut"]}, "method": {"name": "r²SCAN on a slab, with HSE06 for the band edges that are marked so", "program": "dft", "known_error": "In our tests on ten faces, ionisation energies were on average 0.4 eV off in HSE06 and 0.8 in r²SCAN, and up to 1.1 and 1.7 too low (MgO), and seven faces' affinities 0.3 and 0.4 eV off on average, and up to 0.9 and 1.2; the surface energy is untested."}, "notes": ["The slab has no spin, so any moment that Fe would take up at the face is left out.", "The band edges given are the crystal's own.", "The surface stress is rough: in our test on one face of a metal, it went from 0.8 to 1.9 N/m with the mesh and the thickness.", "The slab's two sides differ, so its energy and stress are their means, and any pair of numbers is in the order of the terminations.", "The slab is bare and stoichiometric. A learned potential (PET-OMat) chose its cut and starting positions, from which r²SCAN relaxed it, with its middle held. A reconstruction may have been missed.", "The values leave out spin–orbit coupling.", "The remaining notes are on the crystal's structure and ground state.", "In an intermetallic compound, boride, carbide or silicide of a transition metal, the gap in r²SCAN can be too wide as well as too narrow."], "caution": "Some of these results are doubtful; see the notes after them.", "values": {"mean_surface_energy_J_per_m2": 3.2, "ionisation_energy_eV": [3.21, 3.99], "electron_affinity_eV": [2.83, 3.62], "ionisation_energy_hse06_eV": [3.33, 4.11], "electron_affinity_hse06_eV": [2.04, 2.82], "work_function_eV": [3.36, 4.14], "mean_tensile_surface_stress_averaged_over_directions_N_per_m": 0.6, "outer_atoms_move_out_from_slab_middle_A": [{"Ti": -0.13}, {"Fe": -0.28}]}, "structure": {"cell": {"a": 4.197, "c": 5.935}, "sites": [["Ti", "2g", 0, 0.5, 0.249], ["Fe", "1a", 0, 0, 0], ["Fe", "1c", 0.5, 0.5, 0.5], ["Rh", "1b", 0.5, 0.5, 0], ["Ir", "1d", 0, 0, 0.5], ["Al", "2g", 0, 0.5, 0.7508]], "relaxed_in": "r²SCAN", "starting_structure": "a calculated one from the Open Quantum Materials Database", "slab": {"atoms": 40, "thickness_A": 17.1, "surface_cell": {"a": 4.2, "b": 7.27, "gamma": 90.0}}}, "ground_state": {"method": "r²SCAN", "program": "dft", "energy_above_hull_meV_per_atom": 0, "magnetic_order": "none"}, "notes_on_the_results": {"notes": ["The slab has no gap, because its faces have states of their own or charge passes between them. Moments or a larger reconstruction could open a gap and lower the energy.", "In the slab's middle the Fermi level lies 0.2 eV under the crystal's gap. In a thick crystal, charge would pass between the face and the inside and bend the bands, so the ionisation energy and the affinity may be too low by about as much.", "The band edges in HSE06 rest on its gap for the crystal, of 1.29 eV. In our tests on eight semiconductors of Ru or Ir, HSE06's gaps were 0.3 eV wider than measured on average, and r²SCAN's were the nearer in six.", "HSE06 was run on a mesh that is coarse for a slab with no gap, so its band edges are less sure.", "The cut breaks 19.7 Ti–Al (2.96 to 2.98 Å), 19.7 Ti–Fe (2.57 Å), 9.8 Fe–Ir (2.97 Å), 9.8 Fe–Rh (2.97 Å), 6.6 Fe–Al (2.57 Å), 3.3 Ir–Al (2.57 Å), 3.3 Rh–Al (2.57 Å), 3.3 Ti–Ir (2.57 Å) and 3.3 Ti–Rh (2.57 Å) bonds per nm², for the two new faces together."]}, "run_times": {"this_property": ["The learned potential PET-OMat, first guess at the structure, which DFT may not use (8 atoms): 12 s on 4 vCPUs (AMD EPYC).", "The learned potential PET-OMat, screening and relaxations of candidate slabs, 4 runs (at most 128 atoms): from 23 s (1 face) to 2.0 min (13 faces) on 16 vCPUs, summing to 3.7 min.", "r²SCAN single point, 12 runs (cell with vacuum): from 23 s (40 atoms, 35 k-points) to 2.1 min (40 atoms, 130 k-points) on 16 vCPUs, summing to 13 min.", "r²SCAN single point, 9 runs: from 14 s (8 atoms, 294 k-points) to 2.4 min (8 atoms, 1,976 k-points) on 4 vCPUs (Intel Xeon), summing to 8.1 min.", "r²SCAN relaxation in a fixed cell, 9 runs (cell with vacuum): from 33 s (24 atoms, 45 k-points, 3 steps) to 99 s (40 atoms, 63 k-points, 4 steps) on 16 vCPUs (Intel Xeon), summing to 9.0 min.", "HSE06 single point with band energies (8 atoms, 245 k-points, bands at 4 k-points): 36 s on 16 vCPUs (Intel Xeon).", "r²SCAN single point with band energies (8 atoms, 245 k-points, bands at 1 k-point): 12 s on 4 vCPUs (Intel Xeon).", "HSE06 single point, 3 runs (24 atoms, cell with vacuum): from 2.5 min (20 k-points) to 3.4 min (15 k-points) on 16 vCPUs (Intel Xeon), summing to 9.1 min.", "Together these used 9.9 vCPU-hours.", "These runs were for 3 cuts of its faces together."]}}